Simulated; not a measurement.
{"formula": "MgVBr4", "space_group": "P2/m", "property": "Bader charges", "method": {"name": "r²SCAN+U+rVV10 (U = 1 eV on V), with Bader's analysis of the density", "program": "our DFT code", "known_error": "In our tests on over 100 crystals, our DFT code's and VASP's mean charges of an element differed by 0.01 e in the median, and by about 0.3 e at most, in perchlorates, where our DFT code's match a calculation with all the electrons."}, "notes": ["Sites are numbered by element in the order of the structure's list, and are given only where an element's atoms differ by 0.05 e or more.", "A Bader charge is not an oxidation state: in a salt it's usually smaller, and in an alloy it also counts how the atoms share the space.", "Our own script averages the atoms' charges, and gives any maximum of the density on a bond between two like atoms of a non-metal or metalloid to those atoms.", "The remaining notes are on the crystal's structure and ground state.", "In our tests on five chlorides and bromides, the gap in r²SCAN with a U was up to 1.5 eV too narrow.", "r²SCAN+U+rVV10 can choose the wrong magnetic order, or give one to a crystal that really has none."], "structure": {"cell": {"a": 6.603, "b": 3.796, "c": 6.233, "beta": 89.84}, "sites": [["Mg", "1a", 0, 0, 0], ["V", "1e", 0.5, 0.5, 0], ["Br", "2m", 0.3347, 0, 0.76], ["Br", "2n", 0.1683, 0.5, 0.2406]], "relaxed_in": "r²SCAN+U+rVV10 (U = 1 eV on V)", "starting_structure": "a calculated one from the Alexandria database"}, "values": {"mean_charges_e": {"Mg": 1.71, "V": 1.35, "Br": -0.76}, "charges_of_unlike_sites_e": {"Br1": -0.73, "Br2": -0.79}, "mean_basin_volumes_Å3": {"Mg": 5.8, "V": 12.2, "Br": 34.5}}, "ground_state": {"method": "r²SCAN+U+rVV10", "program": "our DFT code", "energy_above_hull_meV_per_atom": 0, "magnetic_order": "antiferromagnetic"}, "run_times": {"this_property": ["Our DFT code, r²SCAN+U+rVV10 single point with Bader charges (12 atoms, 120 k-points, spin-polarised): 16 s on 16 vCPUs (Intel Xeon)."]}}